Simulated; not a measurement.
{"formula": "Ra3TiS5", "space_group": "I4/mcm", "property": "refractive index and optical absorption", "method": {"name": "r²SCAN+rVV10 by independent particles, moved to HSE06's gap, without excitons, local fields, phonons or spin–orbit coupling", "program": "dft", "known_error": "In our tests on 54 crystals with direct gaps over 1.2 eV, it missed the refractive index measured below the gap by 3% on average, while Abbe numbers were about a quarter too high, and absorption near the edge was often only half the measured."}, "notes": ["The onsets share the error of HSE06's gap. In our tests on 150 semiconductors to which it gave 1 to 4 eV, HSE06 missed the measured gap by 0.3 eV on average, and was up to about 1 eV too narrow in ionic ones.", "Coordinates of k are in the reciprocal axes of the conventional cell.", "The remaining notes are on the crystal's structure and ground state.", "Nearly all the compounds of Ra from which the hull is built are copies of like elements' compounds, so a missing competing phase is likelier than usual.", "The gap in r²SCAN+rVV10 is typically 20 to 30% too narrow, by our tests."], "values": {"refractive_index_at_long_wavelengths": 2.32, "electronic_permittivity": 5.39, "refractive_index_at_589_nm": 2.5, "refractive_index_at_589_nm_by_polarisation": {"across c": 2.47, "along c": 2.54}, "birefringence_at_long_wavelengths": 0.038, "birefringence_at_589_nm": 0.07, "abbe_number": null, "onset_of_direct_absorption_at_1_per_μm_eV": 2.77, "onset_above_band_gap_eV": 0.34, "onset_of_direct_absorption_at_10_per_μm_eV": 2.98, "direct_absorption_at_589_nm_per_μm": 0, "efficiency_of_an_ideal_solar_cell_0.5_μm_thick_by_direct_absorption_percent": 8.2}, "structure": {"cell": {"a": 8.66, "c": 14.039}, "sites": [["Ra", "4a", 0, 0, 0.25], ["Ra", "8h", 0.1625, 0.6625, 0], ["Ti", "4b", 0, 0.5, 0.25], ["S", "4c", 0, 0, 0], ["S", "16l", 0.1463, 0.6463, 0.3458]], "relaxed_in": "r²SCAN+rVV10", "starting_structure": "a guess, made by putting other elements into another crystal's structure, with its cell estimated from like compounds, by learned potentials and a fit to DFT's volumes"}, "ground_state": {"method": "r²SCAN+rVV10", "program": "dft", "energy_above_hull_meV_per_atom": 0, "magnetic_order": "none"}, "notes_on_the_results": {"notes": ["Every transition is moved up by 0.57 eV, which makes the least direct gap 2.43 eV, as in HSE06. That is also its band gap.", "The transition across r²SCAN+rVV10's least direct gap, at the zone-boundary point k = (0, 0, 1), is forbidden or nearly so: its Kane energy 2|p|²/m is under 0.01 eV. The first transition at that point whose mean Kane energy is 1 eV or more lies 1.00 eV higher.", "Direct absorption that is under 1 per μm, but can still matter in a thick piece, begins at the least direct gap of 2.43 eV.", "The polarisations' onsets lie close together: their spread, from where one reaches 1 per μm to where all do, is 0.02 eV.", "Up to 9 eV, the mean ε₂, smoothed by 0.1 eV, has 5 peaks, of which the lowest in energy and the most prominent are 4.1 at 3.5 eV, 4.7 at 4.3 eV, 6.3 at 6.8 eV and 6.7 at 7.8 eV.", "The mean index rises by 0.2098 from 656 to 486 nm, for an Abbe number of 7.1, which doesn't count, since the crystal absorbs at or near those wavelengths.", "Sunlight (AM1.5G) offers 7.1 mA/cm² above the band gap of 2.43 eV, of which a film 500 nm thick on a mirror, with no reflection at its front, absorbs 4.2. With only the radiative loss of a perfect absorber with that gap, a film's efficiency would be 8.2%."]}, "run_times": {"this_property": ["HSE06 single point with band energies (18 atoms, 16 k-points, bands at 4 k-points): 21 s on 32 vCPUs (Intel Xeon).", "r²SCAN+rVV10 single point with independent-particle optics, 2 runs (18 atoms, 32 k-points): 73 s (1 k-point for the optics, 74 empty bands) and 13 min (133 empty bands, k·p interpolation between the k-points) on 4 vCPUs (Intel Xeon).", "Together these used 67 vCPU-minutes."]}}